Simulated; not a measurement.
{"formula": "Ba3GeO4", "space_group": "Pmn2_1", "property": "large polarons", "method": {"name": "r²SCAN, by Fröhlich's model and Feynman's solution of it, from the band masses, the Born charges and the vibrations at Γ", "program": "dft", "known_error": "In our tests on six simple semiconductors and halides, the electrons' coupling lay within 20% of the value that follows from measurements in five (listed by Devreese, arXiv:cond-mat/0004497) and was half of it in CuCl (whose measured phonon we took from memory), and holes, edges of d or f bands and compounds of Pb, Bi or Po weren't tested."}, "notes": ["The remaining notes are on the crystal's structure and ground state.", "The gap in r²SCAN is typically 20 to 30% too narrow, by our tests."], "caution": "Some of these results are doubtful; see the notes after them.", "structure": {"cell": {"a": 11.171, "b": 5.403, "c": 5.411}, "sites": [["Ba", "2a", 0, 0.2522, 0], ["Ba", "4b", 0.2497, 0.2504, 0.5035], ["Ge", "2a", 0, 0.7278, 0.5251], ["O", "2a", 0, 0.3963, 0.4919], ["O", "2a", 0, 0.7602, 0.8564], ["O", "4b", 0.2301, 0.2546, 0.0121]], "relaxed_in": "r²SCAN", "starting_structure": "a calculated one from the Alexandria database"}, "values": {"electron_frohlich_coupling": null, "electron_polaron_binding_meV": null, "electron_polaron_mass_m_e": null, "hole_frohlich_coupling": null, "hole_polaron_binding_meV": null, "hole_polaron_mass_m_e": null, "mean_longitudinal_polar_phonon_meV": null}, "ground_state": {"method": "r²SCAN", "program": "dft", "energy_above_hull_meV_per_atom": 127, "magnetic_order": "none"}, "notes_on_the_results": {"notes": ["A vibration at Γ is imaginary, at 57i cm⁻¹, so the crystal would distort. That vibration's kinetic energy is 66% Ge, 23% O and 11% Ba. The model can't be solved with that vibration. ε∞, which doesn't depend on the vibrations, is 4.15."]}, "run_times": {"this_property": ["r²SCAN DFPT Γ-point phonons, permittivity and Born charges with their ground state (16 atoms, 48 k-points, further k-points of its own for the field's response): 40 s on 16 vCPUs (AMD EPYC).", "r²SCAN single point with band energies (16 atoms, 36 k-points, bands at 56 k-points): 14 s on 16 vCPUs (AMD EPYC).", "r²SCAN single point with band energies, 3 runs (16 atoms, 36 k-points, bands at 7 k-points): 17 to 22 s each on 4 vCPUs (AMD EPYC), summing to 59 s.", "Together these used 18 vCPU-minutes."]}}